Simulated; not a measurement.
{"material": "amorphous Al₃₈Nb₃₀Mg₁₈Hf₁₄ oxide", "family": "amorphous high-κ oxides", "design": {"base": "Al", "second": "Mg", "second_percent": 18, "third": "Nb", "third_percent": 30, "fourth": "Hf", "fourth_percent": 14, "nitrogen": 0}, "nominal_atomic_percent": {"Al": 13.67, "Hf": 5.04, "Mg": 6.47, "Nb": 10.79, "O": 64.03}, "method": "One cell of this glass, which learned potentials quenched from the melt and DFT then relaxed. One cell's values scatter about the glass's. Springs kept the hot anions from pairing. So fast a quench leaves more disorder than a real glass has, and the composition may really crystallise or unmix. VASP then calculated the cells in r²SCAN+rVV10 at one k-point, without spin. A learned potential proposes how the ions follow a strain or a field, and directions in which it slides are pinned. That can leave one cell's modulus a fifth too high. The moduli are Voigt's averages, an upper bound. Neighbours are counted within 1.32 times the cation's usual distance to its three nearest anions, and their means are over the cations. The mean bond length averages each kind of bond's median. The formation energy is from the elements' crystals and molecules, with no correction. The electrons' responses are plain r²SCAN's. The spectrum is of independent electrons on a finer mesh, with the empty bands raised by HSE06's shift. Tauc's line is fitted where α is 30,000 to 200,000 per cm, and no gap is given where it ends well below the cells' lowest transitions. The index is at 633 nm, from ε∞ in a finite field, with that spectrum's dispersion.", "check_against_measurements": {"summary": "Against measurements on dense films and bulk glasses of oxides and oxynitrides, this method's mean error, and its root-mean-square error in a change, were: density 1% low and 5% (45 cases); Young's modulus 18% low and 21% (29 cases); index 1% high and 3% (34 cases); dielectric constant κ 3% low and 37% (76 cases); Tauc gap 13% low and 23% (31 cases, and 1 with no value). Over amorphous materials of all sorts, they were 1% high and 2% for 50 bond lengths, and 1% high and 13% for 53 coordination numbers. No formation energy or thermal conductivity was compared.", "properties": {"density": {"bar": "met", "least_change_taken_as_resolved": "12%"}, "Young's modulus": {"bar": "missed, with an error in a change of 21% (23% among films), against a bar of 11% and 64% for predicting no change", "least_change_taken_as_resolved": "26%"}, "refractive index": {"bar": "missed, with an error in a change of 4.1% among films, against a bar of 3.5% and 19% for predicting no change", "least_change_taken_as_resolved": "7%"}, "dielectric constant κ": {"bar": "missed, with an error in a change of 37% (45% among films), against a bar of 15% and 90% for predicting no change", "least_change_taken_as_resolved": "57%"}, "Tauc gap": {"bar": "missed, with an error in a change of 23%, against a bar of 9% and 39% for predicting no change", "least_change_taken_as_resolved": "26%"}, "mean bond length": {"bar": "missed, with an error in a change of 2.7% among films, against a bar of 2% and 22% for predicting no change", "least_change_taken_as_resolved": "4%"}, "mean coordination number": {"bar": "missed, with an error in a change of 13% (15% among films), against a bar of 10% and 69% for predicting no change", "least_change_taken_as_resolved": "17%"}}}, "atoms_in_the_cell": {"Al": 13, "Hf": 5, "Mg": 6, "Nb": 11, "O": 63}, "density_g_per_cm3": 4.454, "youngs_modulus_gpa": 84.398, "mean_coordination": 5.086, "mean_bond_length_angstrom": 1.927, "formation_energy_ev_per_atom": -3.099, "static_dielectric_constant": 11.757, "refractive_index": 1.887, "tauc_gap_ev": 4.423, "bulk_modulus_gpa": 58.504, "shear_modulus_gpa": 33.503, "electronic_dielectric_constant": 3.444, "hse06_gap_between_levels_at_gamma_ev": 4.531, "failures": [], "structure_from_the_learned_potential": {"cubic_cell_side_angstrom": 10.853, "positions_angstrom": {"Al": [[2.567, 3.284, 3.867], [8.898, 2.702, 4.333], [1.581, 7.526, 9.005], [3.211, 0.749, 5.824], [0.675, 10.365, 7.759], [3.821, 7.743, 10.356], [2.854, 4.781, 9.51], [5.507, 0.928, 4.599], [3.193, 10.301, 8.656], [3.69, 5.627, 1.683], [5.693, 0.256, 7.264], [3.66, 9.545, 3.408], [0.108, 4.862, 5.33]], "Hf": [[6.01, 7.065, 2.399], [5.319, 3.187, 7.656], [4.824, 6.124, 5.455], [1.99, 6.782, 4.044], [6.974, 10.163, 2.217]], "Mg": [[10.421, 4.738, 8.555], [7.843, 4.567, 5.833], [8.811, 4.67, 2.542], [8.539, 1.818, 7.65], [1.509, 0.968, 10.831], [3.311, 8.469, 6.434]], "Nb": [[9.631, 1.316, 1.13], [1.024, 8.907, 1.404], [0.499, 1.935, 6.19], [6.438, 8.922, 9.814], [9.97, 7.336, 6.866], [8.645, 7.109, 0.354], [6.879, 8.624, 5.259], [5.954, 3.314, 2.414], [4.766, 0.95, 10.735], [1.143, 4.204, 1.018], [7.87, 3.701, 10.171]], "O": [[1.585, 0.22, 6.373], [8.189, 8.216, 9.664], [3.247, 0.923, 0.773], [2.693, 9.486, 1.969], [1.773, 3.016, 2.35], [4.35, 3.207, 3.499], [8.758, 10.564, 1.634], [0.688, 8.026, 2.979], [4.148, 9.494, 9.92], [10.403, 1.728, 4.706], [9.521, 4.439, 4.43], [1.894, 8.148, 10.654], [8.216, 2.61, 5.927], [3.029, 6.527, 9.208], [2.788, 8.604, 4.561], [10.405, 9.081, 7.406], [3.616, 3.814, 8.302], [4.311, 7.191, 1.105], [5.435, 5.087, 1.941], [1.983, 5.8, 2.119], [6.367, 10.543, 5.607], [6.969, 8.323, 1.026], [4.036, 6.276, 3.556], [9.218, 2.336, 2.596], [0.209, 6.688, 5.427], [0.248, 2.362, 0.386], [10.251, 7.831, 0.629], [6.334, 1.104, 3.068], [0.304, 3.775, 6.74], [2.99, 6.492, 5.989], [2.312, 2.241, 5.29], [8.722, 5.512, 10.184], [8.211, 8.108, 6.367], [6.309, 3.96, 9.269], [4.279, 1.086, 8.93], [9.077, 5.662, 7.005], [7.817, 9.108, 3.732], [5.246, 7.948, 6.174], [3.982, 10.375, 7.009], [3.906, 0.224, 4.255], [1.635, 0.187, 9.096], [5.503, 7.394, 9.624], [7.249, 3.624, 3.742], [6.17, 10.545, 0.308], [9.092, 3.332, 8.788], [1.642, 4.707, 4.477], [5.338, 8.995, 3.115], [3.23, 4.517, 0.366], [10.365, 0.97, 7.516], [0.32, 10.645, 1.013], [4.845, 1.706, 6.108], [5.87, 4.64, 6.364], [1.114, 4.508, 9.851], [6.425, 9.817, 8.229], [5.536, 2.421, 0.713], [6.634, 1.598, 7.964], [2.117, 8.871, 7.979], [6.561, 6.78, 4.38], [7.571, 3.874, 1.196], [8.378, 1.785, 10.703], [7.955, 6.378, 2.017], [10.412, 4.899, 1.473], [0.174, 6.697, 8.386]]}}, "structure_relaxed_by_dft": {"cubic_cell_side_angstrom": 10.843, "positions_angstrom": {"Al": [[2.559, 3.299, 3.866], [8.886, 2.702, 4.334], [1.573, 7.523, 9.004], [3.211, 0.746, 5.809], [0.668, 10.37, 7.765], [3.809, 7.765, 10.36], [2.842, 4.785, 9.502], [5.508, 0.935, 4.577], [3.186, 10.307, 8.644], [3.687, 5.635, 1.694], [5.705, 0.244, 7.232], [3.662, 9.528, 3.406], [0.087, 4.876, 5.342]], "Hf": [[6.018, 7.05, 2.401], [5.28, 3.162, 7.661], [4.81, 6.101, 5.443], [1.972, 6.783, 4.046], [6.975, 10.138, 2.197]], "Mg": [[10.397, 4.733, 8.55], [7.815, 4.564, 5.841], [8.817, 4.653, 2.534], [8.524, 1.809, 7.644], [1.532, 0.979, 0.001], [3.314, 8.448, 6.438]], "Nb": [[9.637, 1.32, 1.144], [1.021, 8.903, 1.415], [0.509, 1.944, 6.182], [6.458, 8.909, 9.79], [9.95, 7.328, 6.873], [8.658, 7.08, 0.368], [6.868, 8.605, 5.24], [5.951, 3.304, 2.389], [4.773, 0.917, 10.696], [1.135, 4.224, 1.017], [7.833, 3.678, 10.153]], "O": [[1.597, 0.232, 6.391], [8.205, 8.19, 9.66], [3.275, 0.918, 0.785], [2.705, 9.464, 1.965], [1.766, 3.032, 2.348], [4.337, 3.218, 3.48], [8.771, 10.562, 1.671], [0.672, 8.044, 2.999], [4.155, 9.532, 9.927], [10.404, 1.739, 4.692], [9.499, 4.439, 4.429], [1.902, 8.158, 10.644], [8.2, 2.608, 5.927], [3.026, 6.529, 9.211], [2.789, 8.595, 4.565], [10.415, 9.064, 7.407], [3.569, 3.803, 8.283], [4.317, 7.19, 1.105], [5.436, 5.084, 1.924], [1.971, 5.827, 2.112], [6.373, 10.532, 5.576], [6.982, 8.297, 1.015], [4.022, 6.259, 3.548], [9.213, 2.369, 2.592], [0.203, 6.696, 5.427], [0.255, 2.371, 0.395], [10.264, 7.823, 0.626], [6.33, 1.088, 3.044], [0.302, 3.776, 6.738], [2.98, 6.482, 5.99], [2.317, 2.245, 5.284], [8.685, 5.486, 10.176], [8.195, 8.094, 6.365], [6.267, 3.955, 9.252], [4.24, 1.122, 8.912], [9.088, 5.635, 6.99], [7.804, 9.028, 3.692], [5.237, 7.941, 6.146], [3.991, 10.366, 7.003], [3.908, 0.222, 4.241], [1.627, 0.19, 9.109], [5.479, 7.407, 9.606], [7.225, 3.602, 3.736], [6.213, 10.519, 0.283], [9.067, 3.325, 8.784], [1.617, 4.708, 4.474], [5.338, 8.979, 3.114], [3.219, 4.524, 0.373], [10.353, 0.973, 7.502], [0.334, 10.65, 1.029], [4.848, 1.701, 6.09], [5.843, 4.612, 6.365], [1.103, 4.507, 9.845], [6.428, 9.796, 8.198], [5.566, 2.387, 0.687], [6.619, 1.581, 7.978], [2.13, 8.866, 7.983], [6.549, 6.74, 4.385], [7.565, 3.87, 1.195], [8.383, 1.773, 10.7], [7.953, 6.358, 2.022], [10.386, 4.939, 1.444], [0.167, 6.685, 8.394]]}}, "run_times": ["melt and quench on the learned potential PET-MAD-S 1.6 (with VASP's single points, to correct its pressure), 6 runs (98 to 99 atoms): 4,863 to 6,925 s each on 4 vCPUs (AMD EPYC).", "r²SCAN+rVV10 relaxation in VASP, 6 runs (98 to 99 atoms): 264 to 543 s each on 16 vCPUs (AMD EPYC).", "r²SCAN response to a field in VASP, 4 runs (98 to 99 atoms): 1,371 to 1,803 s each on 16 vCPUs (AMD EPYC).", "r²SCAN+rVV10 force constants in VASP, 4 runs (98 to 99 atoms): 655 to 728 s each on 16 vCPUs (AMD EPYC).", "r²SCAN+rVV10 elastic constants in VASP, 6 runs (98 to 99 atoms): 654 to 1,881 s each on 16 vCPUs (AMD EPYC, Intel Xeon).", "HSE06 levels in VASP, 4 runs (98 to 99 atoms): 148 to 216 s each on 16 vCPUs (AMD EPYC, Intel Xeon).", "r²SCAN optical spectrum in VASP, 4 runs (98 to 99 atoms): 413 to 898 s each on 16 vCPUs (AMD EPYC, Intel Xeon)."]}